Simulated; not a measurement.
{"formula": "Rb3HIBr", "space_group": "C2/m", "property": "Bader charges", "method": {"name": "r²SCAN+rVV10, with Bader's analysis of the density", "program": "our DFT code", "known_error": "In our tests on over 100 crystals, our DFT code's and VASP's mean charges of an element differed by 0.01 e in the median, and by about 0.3 e at most, in perchlorates, where our DFT code's match a calculation with all the electrons."}, "notes": ["A Bader charge is not an oxidation state: in a salt it's usually smaller, and in an alloy it also counts how the atoms share the space.", "Our own script averages the atoms' charges, and gives any maximum of the density on a bond between two like atoms of a non-metal or metalloid to those atoms.", "The values leave out spin–orbit coupling.", "The remaining notes are on the crystal's structure and ground state.", "The gap in r²SCAN+rVV10 is typically 20 to 30% too narrow, by our tests."], "values": {"mean_charges_e": {"Rb": 0.81, "H": -0.78, "I": -0.82, "Br": -0.85}, "mean_basin_volumes_Å3": {"Rb": 30.6, "H": 24.0, "I": 62.0, "Br": 48.8}}, "structure": {"cell": {"a": 18.903, "b": 5.531, "c": 9.243, "beta": 104.15}, "sites": [["Rb", "4i", 0.0013, 0, 0.2683], ["Rb", "4i", 0.3427, 0, 0.6587], ["Rb", "4i", 0.3499, 0, 0.1906], ["H", "4i", 0.4965, 0, 0.7279], ["I", "4i", 0.1518, 0, 0.075], ["Br", "4i", 0.1537, 0, 0.5758]], "relaxed_in": "r²SCAN+rVV10", "starting_structure": "a calculated one from the Alexandria database"}, "ground_state": {"method": "r²SCAN+rVV10", "program": "our DFT code", "energy_above_hull_meV_per_atom": 51, "magnetic_order": "none"}, "notes_on_the_results": {"notes": ["The basins leave out 3% of the cell, where the density is under 0.001 electrons per bohr³."]}, "run_times": {"this_property": ["Our DFT code, r²SCAN+rVV10 single point with Bader charges (12 atoms, 96 k-points): 17 s on 16 vCPUs (Intel Xeon)."]}}